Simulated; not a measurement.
{"formula": "YAlO3", "space_group": "Pnma", "property": "the elastic constants, and the bulk, shear and Young's moduli", "method": {"name": "small strains, starting from the crystal as relaxed in optB86b-vdW", "program": "VASP 6.6.1", "run_in": "optB86b-vdW", "as_run": ["VASP strained the relaxed crystal, in optB86b-vdW."], "in_general": "The cell is strained slightly along each independent direction, its atoms are relaxed, and the elastic constants are read from the stresses, in the ground state's own method and magnetic order. The moduli are Hill's means for a dense polycrystal at 0 K. They say how a perfect crystal gives at first, and nothing of when it yields or breaks. Our DFT code, VASP or ABINIT gives the forces and stresses, and our own scripts fit the constants to them. Outside our DFT code they also relax the atoms, and they correct VASP's stress for its cutoff."}, "notes": ["VASP strained the relaxed crystal, in optB86b-vdW."], "values": {"bulk_modulus_in_GPa": 198, "shear_modulus_in_GPa": 120, "Young's_modulus_in_GPa": 299}, "structure": {"cell": {"a": 5.338, "b": 7.403, "c": 5.193}, "sites": [["Y", "4c", 0.0519, 0.25, 0.4875], ["Al", "4a", 0, 0, 0], ["O", "4c", 0.4772, 0.25, 0.5861], ["O", "8d", 0.2063, 0.5454, 0.7056]], "relaxed_in": "optB86b-vdW", "starting_structure": "a calculated one from the Materials Project"}, "notes_on_the_results": {"notes": ["Elastic constants in GPa (atoms relaxed under strains of about 1%, x along a and y in the plane of a and b): C₁₁ = 300, C₁₂ = 127, C₁₃ = 122, C₂₂ = 340, C₂₃ = 139, C₃₃ = 374, C₄₄ = 139, C₅₅ = 103, C₆₆ = 160.", "A polycrystal, by Hill's mean: bulk modulus 198 GPa, shear modulus 120 GPa, Young's modulus 299 GPa, Poisson's ratio 0.25."]}, "run_times": {"this_calculation": ["The learned potential PET-OMat, finite-difference Hessian to precondition DFT's relaxation, 7 runs (20 atoms): 8 to 11 s each on 4 vCPUs, summing to 72 s.", "VASP, optB86b-vdW relaxation in a fixed cell for the elastic constants, 7 runs (20 atoms, 96 k-points): from 6.2 min (6 steps) to 61 min (8 steps) on 32 vCPUs, summing to 1.9 h.", "Together these used 62 vCPU-hours."]}}